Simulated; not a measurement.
{"formula": "AgSnAsS4", "space_group": "Imma", "property": "elastic stiffness", "method": {"name": "r²SCAN, from the stresses under strains of about 1% with the atoms relaxed, at 0 K", "program": "dft", "known_error": "In our tests of r²SCAN on semiconductors and insulators without moments, the bulk modulus was typically 6% from the measured one (167 crystals), and the shear modulus 4%, mostly too high (57)."}, "notes": ["The constants are the independent ones, in Voigt's notation, with x along a and y in the plane of a and b.", "The first three moduli are a polycrystal's, as Hill's means of Reuss's and Voigt's bounds, and they give the sound speeds and the Debye temperature. The hydrostatic bulk modulus is a single crystal's, in the limit of zero pressure. The minimum conductivity is Cahill's estimate of what vibrations alone would carry in the same solid fully disordered, at high temperature, and isn't the crystal's.", "An elastically stable crystal can still have unstable vibrations.", "The values leave out spin–orbit coupling.", "The remaining notes are on the crystal's structure and ground state.", "r²SCAN puts Cu's and Ag's filled d levels too high, so such a compound's gap is typically 0.6 to 1.1 eV too narrow, and can close."], "structure": {"cell": {"a": 7.584, "b": 7.677, "c": 10.659}, "sites": [["Ag", "4e", 0, 0.25, 0.6339], ["Sn", "4a", 0, 0, 0], ["As", "4c", 0.25, 0.25, 0.25], ["S", "8h", 0, 0.0196, 0.2384], ["S", "8i", 0.2315, 0.25, 0.0051]], "relaxed_in": "r²SCAN", "starting_structure": "a calculated one from the Alexandria database"}, "values": {"bulk_modulus_GPa": 68.8, "shear_modulus_GPa": 21.7, "young_modulus_GPa": 58.9, "poisson_ratio": 0.36, "elastically_stable": true, "elastic_constants_GPa": {"C11": 98.4, "C12": 44.5, "C13": 56.6, "C22": 116, "C23": 59.7, "C33": 85.3, "C44": 32.0, "C55": 23.9, "C66": 13.4}, "density_g_per_cm3": 4.6, "hydrostatic_bulk_modulus_GPa": 68.5, "bulk_modulus_bounds_GPa": [68.5, 69.0], "shear_modulus_bounds_GPa": [20.2, 23.1], "universal_anisotropy_index": 0.72, "bulk_over_shear_modulus": 3.17, "young_moduli_along_x_y_z_GPa": [60.5, 73.9, 40.6], "linear_compressibilities_along_x_y_z_per_TPa": [5.23, 3.69, 5.67], "longitudinal_sound_speed_km_per_s": 4.61, "transverse_sound_speed_km_per_s": 2.17, "mean_sound_speed_km_per_s": 2.44, "debye_temperature_K": 259, "minimum_lattice_thermal_conductivity_W_per_m_K": 0.63}, "ground_state": {"method": "r²SCAN", "program": "dft", "energy_above_hull_meV_per_atom": 53, "magnetic_order": "none"}, "run_times": {"this_property": ["r²SCAN relaxation in a fixed cell for the elastic constants, 7 runs (14 atoms, 192 k-points): from 10 s (2 steps) to 33 s (4 steps) on 16 vCPUs (AMD EPYC), summing to 3.0 min.", "r²SCAN single point for the elastic constants (14 atoms, 192 k-points): 22 s on 4 vCPUs (AMD EPYC).", "Together these used 49 vCPU-minutes."]}}